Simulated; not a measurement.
{"formula": "HfZrC", "space_group": "P3m1", "property": "plasma frequency and Fermi velocity", "method": {"name": "r²SCAN", "program": "The DFT code and BoltzTraP2 26.3.1", "known_error": "In our tests on 28 metals, its plasma frequencies missed the measured ones by 13% in the median and were mostly too high, most of all in the magnets Fe and FeSn, at 1.7 and 2.6 times the measured."}, "notes": ["BoltzTraP2 interpolated the bands from 415 irreducible k-points. The sums over the Fermi surface are at 300 K, without spin–orbit coupling. The plasma frequency is Drude's, unscreened. All electrons are taken to have one mean free path λ, which isn't calculated. Correlations that make electrons heavier are left out."], "values": {"plasma_frequency_eV": 3.64, "rms_fermi_velocity_1e5_m_per_s": 4.08, "resistivity_times_mean_free_path_1e-16_ohm_m2": 15.8, "lowest_plasma_frequency_eV": 2.49, "highest_plasma_frequency_eV": 4.1, "resistivity_times_mean_free_path_along_best_axis_1e-16_ohm_m2": 12.8, "resistivity_times_mean_free_path_along_worst_axis_1e-16_ohm_m2": 30.1}, "structure": {"cell": {"a": 3.304, "c": 5.38}, "sites": [["Hf", "1a", 0, 0, 0], ["Zr", "1b", "1/3", "2/3", 0.4696], ["C", "1c", "2/3", "1/3", 0.2291]], "relaxed_in": "r²SCAN", "starting_structure": "a calculated one from the Alexandria database"}, "ground_state": {"method": "r²SCAN", "program": "dft", "energy_above_hull_meV_per_atom": 59, "magnetic_order": "none"}, "notes_on_the_results": {"notes": ["The plasma frequency is 4.10 eV in the ab plane and 2.49 along c, with a root mean square of 3.64. On their own k-mesh, these sums have 0.52 states per eV and atom at the Fermi level.", "The resistivity times λ is 12.8 × 10⁻¹⁶ Ω m² in the ab plane and 30.1 along c, with a harmonic mean of 15.8."]}, "run_times": {"this_property": ["r²SCAN single point with band energies, 3 runs (3 atoms, 1,125 k-points): from 12 s (bands at 320 k-points) to 14 s (bands at 415 k-points) on 4 vCPUs (AMD EPYC), summing to 39 s.", "BoltzTraP2, band interpolation and Boltzmann transport, 2 runs (3 atoms, 3 bands): 5 s (173 irreducible k-points) and 6 s (415 irreducible k-points) on 4 vCPUs (AMD EPYC).", "Together these used 3.3 vCPU-minutes."]}}